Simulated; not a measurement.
{"formula": "C13H16F3NO", "space_group": "P-1", "property": "Bader charges", "method": {"name": "r²SCAN+rVV10, with Bader's analysis of the density", "program": "our DFT code", "known_error": "In our tests on over 100 crystals, our DFT code's and VASP's mean charges of an element differed by 0.01 e in the median, and by about 0.3 e at most, in perchlorates, where our DFT code's match a calculation with all the electrons."}, "notes": ["Sites are numbered by element in the order of the structure's list, and are given only where an element's atoms differ by 0.05 e or more.", "A Bader charge is not an oxidation state: in a salt it's usually smaller, and in an alloy it also counts how the atoms share the space.", "Our own script averages the atoms' charges, and gives any maximum of the density on a bond between two like atoms of a non-metal or metalloid to those atoms.", "The remaining notes are on the crystal's structure and ground state.", "In a crystal of molecules, the gap in r²SCAN+rVV10 was typically 35 to 45% narrower than by G₀W₀ in our tests."], "structure": {"cell": {"a": 4.705, "b": 11.365, "c": 12.528, "alpha": 101.86, "beta": 99.71, "gamma": 102.66}, "sites": [["C", "2i", 0.0865, 0.3963, 0.1921], ["C", "2i", 0.1046, 0.6892, 0.5303], ["C", "2i", 0.1334, 0.8574, 0.424], ["C", "2i", 0.1673, 0.3199, 0.0949], ["C", "2i", 0.1704, 0.0287, 0.3221], ["C", "2i", 0.1919, 0.1991, 0.0941], ["C", "2i", 0.1896, 0.7315, 0.4296], ["C", "2i", 0.2367, 0.3727, 0.0087], ["C", "2i", 0.2391, 0.905, 0.3286], ["C", "2i", 0.2895, 0.134, 0.0067], ["C", "2i", 0.2879, 0.0803, 0.2317], ["C", "2i", 0.3368, 0.3077, 0.9226], ["C", "2i", 0.3646, 0.1884, 0.9222], ["H", "2i", 0.0688, 0.9792, 0.6894], ["H", "2i", 0.0821, 0.8556, 0.7997], ["H", "2i", 0.1063, 0.1498, 0.5847], ["H", "2i", 0.1358, 0.327, 0.4746], ["H", "2i", 0.0657, 0.6618, 0.3523], ["H", "2i", 0.1632, 0.6027, 0.5367], ["H", "2i", 0.2188, 0.7595, 0.6082], ["H", "2i", 0.1338, 0.8356, 0.2491], ["H", "2i", 0.2445, 0.9263, 0.5037], ["H", "2i", 0.2165, 0.4659, 0.0099], ["H", "2i", 0.2791, 0.0988, 0.4013], ["H", "2i", 0.3047, 0.0402, 0.0053], ["H", "2i", 0.3914, 0.35, 0.8561], ["H", "2i", 0.4406, 0.1355, 0.8557], ["H", "2i", 0.4265, 0.737, 0.4321], ["H", "2i", 0.4801, 0.9161, 0.3393], ["O", "2i", 0.4733, 0.9319, 0.7906], ["N", "2i", 0.1192, 0.144, 0.1804], ["F", "2i", 0.0535, 0.5064, 0.1746], ["F", "2i", 0.1719, 0.6611, 0.7859], ["F", "2i", 0.2982, 0.4234, 0.2873]], "relaxed_in": "r²SCAN+rVV10", "starting_structure": "a measured one from the Crystallography Open Database"}, "values": {"mean_charges_e": {"C": 0.29, "H": 0.06, "O": -1.27, "N": -1.34, "F": -0.68}, "charges_of_unlike_sites_e": {"C1": 1.83, "C2": -0.01, "C3": 0.03, "C4": 0.0, "C5": -0.01, "C6": 0.41, "C7": 0.04, "C8": -0.02, "C9": 0.03, "C10": 0.0, "C11": 1.5, "C12": -0.03, "C13": -0.03, "H1": 0.05, "H2": 0.51, "H3": -0.02, "H4": 0.0, "H5": 0.0, "H6": 0.01, "H7": 0.01, "H8": 0.01, "H9": -0.01, "H10": 0.08, "H11": 0.04, "H12": 0.08, "H13": 0.06, "H14": 0.09, "H15": -0.02, "H16": -0.01}, "mean_basin_volumes_Å3": {"C": 9.1, "H": 6.4, "O": 15.8, "N": 13.3, "F": 15.3}}, "ground_state": {"method": "r²SCAN+rVV10", "program": "our DFT code", "energy_above_hull_meV_per_atom": 184, "magnetic_order": "none"}, "notes_on_the_results": {"notes": ["The basins leave out 5% of the cell, where the density is under 0.001 electrons per bohr³.", "The remaining notes are on the crystal's structure and ground state.", "Its volume ends 6% smaller than in the measured structure from which it began. The calculation leaves out thermal and zero-point expansion."]}, "run_times": {"this_property": ["Our DFT code, r²SCAN+rVV10 single point with Bader charges (68 atoms, 80 k-points): 51 s on 16 vCPUs (Intel Xeon)."]}}